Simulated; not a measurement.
{"what": "The least recoil energy that knocks Cl off a surface, as in sputtering and in the ion step of plasma atomic layer etching", "surface": "chlorinated monoclinic HfO₂(-111), with 2.3 terminal Cl and 6.9 bridging Cl per nm²", "kick": "It's given to the Cl atom, along the outward normal.", "series": "Other records change the material, its ending, the modifier, its coverage, the kicked atoms or the angle.", "method": "Born–Oppenheimer molecular dynamics in plane-wave PAW DFT, with r²SCAN in VASP, a cutoff of 400 eV and no dipole correction. It has Γ alone, Gaussian smearing of 0.08 eV, whose free energy it follows, and the PAW files Cl, Hf_pv and O.", "search": "The kicked atoms are given one common velocity, and the rest start still, at 0 K. Velocity Verlet moves them on VASP's forces, with no thermostat and a time step that keeps each move under about 0.1 Å. As bonds stretch, the electrons are solved again from spin-polarised starts, and a lower state is taken. A trial near the threshold then goes back to about where that state became the lower. The energy that it still gains is added to the outward motion of the kicked atoms and their ligands. A trial ends once the leading atom has turned back, or has come clear, with whatever it carries, by 2.5 Å more than the covalent radii's sum and at least 4 Å, or by 0.8 Å less once it's over the whole slab and pulled by under 0.2 eV/Å. One that does neither in 1.6 ps or 700 steps, or that nears the slab's next image, counts as not leaving. One that is clear counts as leaving if it has energy to spare. That is its kinetic energy along the normal, less the binding that remains and the numerical drift of the total energy, of which a hot molecule, or one with atoms that weren't kicked, is charged only its rise's share. The binding comes from the slab and the fragment calculated apart, each neutral and as it stands. Kicks are tried until one that takes it off and one that doesn't lie within 6%. That assumes that a stronger kick never does less, which can fail where the atom runs into others or can take them with it. Where that seemed likely, a weaker kick was tried too.", "limits": "This is one site and one direction, and counts only the first flight. What leaves is taken to be neutral, and the electrons stay in their lowest state that was found. Their total spin is free to change, which a real flight may be too quick for, and would then cost more. There are no vibrations, which would spread the threshold, and no spin–orbit coupling, which would lower it for a heavy open-shell atom. It isn't the ion energy at which sputtering begins, since an ion passes on only part of its energy, and that has to be turned outwards.", "check_against_measurements": "Three thresholds in r²SCAN were checked against electron-beam damage. A threshold's largest part is the energy to free an atom, which was checked by 24 elements' cohesive energies, without zero-point or spin–orbit terms. In r²SCAN those are a mean of 0.36 eV (6%) off, and the differences between elements 0.51 eV (25%), of which 94% have the right sign. The three thresholds meet the marks that were set beforehand, and those differences miss theirs, of 20%. Neither check has a surface of this sort, so it's unchecked.", "slab": "Hf₃₆Cl₂₄O₆₀, over 131 Å². The slab was cut from the bulk crystal, with 3 trilayers, of which the lowest is held. Some of the top layer's O were each exchanged for two Cl, at places that were sought with the learned potential PET-MAD and ranked in r²SCAN+rVV10. Its back has the same ending, which is held too. Its Cl are crowded, as close as about 3 Å, so taking one off also releases strain. Its lattice is r²SCAN+rVV10's, from our DFT code. Its free atoms were relaxed in r²SCAN in VASP, to a largest force of 0.03 eV/Å.", "threshold_in_r²SCAN": {"eV": 5.18, "between_eV": [4.917, 5.187], "found": "where the spare energy vanishes, by interpolation", "the_Cl_leaves_just_above_it_as": "Cl", "ratio_to_the_frozen_removal_energy": 0.98}, "doubts": ["Some of these results are doubtful; see the notes after them."], "the_kicked_atoms": {"about": "In r²SCAN, before the kick. Bonds are judged by distance, up to 1.25 times the covalent radii's sum, but none is counted between a compound's cations, and only one for an H on a non-metal. Bader's charges scatter by about 0.1 e between like atoms.", "kicked_mass_Da": 35.5, "depth_of_the_Cl_under_the_highest_atom_Å": 0.0, "bonds_to_the_rest_Å": {"Cl–Hf": [2.42]}, "Bader_charges_e": {"the_kicked_Cl": -0.66, "mean_of_the_atoms_that_hold_it": {"Hf": 2.57}}, "the_slab's_gap_on_these_k_points_eV": 3.66}, "frozen_removal_energy": {"about": "The energy to take the kicked atoms far away with every atom frozen, theirs and the slab's, as single points on the r²SCAN structure. The slab and the free atoms are each neutral, and each the lowest that a few starting spins led to. The other methods start from r²SCAN's electronic states, and only rVV10 has long-range dispersion. Nothing relaxes, so it's more than a desorption energy.", "eV": {"r²SCAN": 5.28, "r²SCAN+rVV10": 5.44, "PBEsol": 5.28, "RPBE": 4.73, "HSE06": 5.23}, "the_methods": "agree that it costs energy", "spread_eV": 0.71, "spread_%_of_r²SCAN's": 13.4, "moments_in_r²SCAN_μB": {"free Cl": 1, "the slab that is left": 0.99}}, "trials_in_r²SCAN": [{"kick_eV": 4.917, "outcome": "Cl comes clear, but would fall back", "after_fs": 86, "steps_calculated": 35, "highest_rise_Å": 2.94, "kinetic_energy_along_the_normal_eV": 0.99, "binding_that_remains_eV": 1.17, "spare_eV": -0.23, "gained_by_changes_of_spin_state_eV": 0.02, "drift_of_the_total_energy_%_of_the_kick": 1.0}, {"kick_eV": 5.187, "outcome": "Cl leaves", "after_fs": 81, "steps_calculated": 34, "highest_rise_Å": 2.95, "kinetic_energy_along_the_normal_eV": 1.25, "binding_that_remains_eV": 1.19, "spare_eV": 0.01, "gained_by_changes_of_spin_state_eV": 0.02, "drift_of_the_total_energy_%_of_the_kick": 1.0}, {"kick_eV": 5.472, "outcome": "Cl leaves", "after_fs": 75, "steps_calculated": 33, "highest_rise_Å": 2.91, "kinetic_energy_along_the_normal_eV": 1.54, "binding_that_remains_eV": 1.23, "spare_eV": 0.26, "gained_by_changes_of_spin_state_eV": 0.02, "drift_of_the_total_energy_%_of_the_kick": 0.9}, {"kick_eV": 7.688, "outcome": "Cl leaves", "after_fs": 56, "steps_calculated": 33, "highest_rise_Å": 2.95, "kinetic_energy_along_the_normal_eV": 3.69, "binding_that_remains_eV": 1.27, "spare_eV": 2.38, "gained_by_changes_of_spin_state_eV": 0.02, "drift_of_the_total_energy_%_of_the_kick": 0.6}], "the_slowest_flight_that_left": {"about": "In r²SCAN, after the kick of 5.187 eV. The rise, the kinetic energy and the pull are along the normal, for the centre of mass of the kicked atoms with any ligands that hung on them, less any that have broken away. Their moment is that within the PAW spheres, which hold only part of it.", "columns": ["fs", "rise_Å", "kinetic_energy_eV", "the_cell's_potential_energy_eV", "pull_back_eV_per_Å", "moment_μB"], "rows": [[9.99, 0.52, 4.43, 0.75, 2.14, 0.0], [21.66, 1.05, 3.32, 1.83, 1.9, 0.0], [35.19, 1.58, 2.43, 2.66, 1.44, 0.0], [48.19, 2.02, 1.87, 3.19, 1.08, 0.0], [65.8, 2.55, 1.43, 3.59, 0.63, 0.0]], "hardest_pull_eV_per_Å": 2.16, "at_a_rise_of_Å": 0.6, "as_Cl_comes_clear": {"angle_from_the_normal_deg": 8, "kinetic_energy_of_its_sideways_motion_eV": 0.03, "kinetic_energy_of_the_slab_eV": 0.28, "largest_move_of_an_atom_of_the_slab_Å": 0.38}}, "least_energy_of_a_particle_that_could_give_the_kick": {"about": "By the kinematics of one elastic head-on collision, from the r²SCAN threshold. They hold only for one direct hit from behind the atom, as by an electron that has crossed a thin foil, and aren't thresholds for a plasma's ions.", "an_ion_eV": {"He": 14.2, "Ne": 5.6, "Ar": 5.2, "Kr": 6.19, "Xe": 7.73}, "an_electron_keV": 77.7}, "tests_of_the_method": {"The frozen removal energy in r²SCAN on a shifted 2×2 mesh": {"eV": 5.27, "difference_eV": 0.0, "difference_%": -0.1}}, "structure": {"about": "In Å, with atoms counted from 0.", "cell": [[11.87, 0.0, 0.0], [-4.945, 11.033, 0.0], [0.0, 0.0, 25.3]], "symbols": ["Cl", "Cl", "Cl", "Cl", "Cl", "Cl", "Cl", "Cl", "Cl", "Cl", "Cl", "Cl", "Hf", "Hf", "Hf", "O", "O", "O", "Hf", "Hf", "Hf", "O", "O", "O", "Hf", "Hf", "Hf", "O", "O", "O", "Hf", "Hf", "Hf", "O", "O", "O", "O", "O", "O", "O", "O", "O", "O", "O", "O", "O", "O", "O", "O", "O", "O", "Hf", "Hf", "Hf", "O", "O", "O", "Hf", "Hf", "Hf", "Hf", "Hf", "Hf", "O", "O", "O", "Hf", "Hf", "Hf", "O", "O", "O", "O", "O", "O", "O", "O", "O", "O", "O", "O", "O", "O", "O", "O", "O", "O", "Hf", "Hf", "Hf", "O", "O", "O", "Hf", "Hf", "Hf", "O", "O", "O", "Hf", "Hf", "Hf", "O", "O", "O", "Hf", "Hf", "Hf", "Cl", "Cl", "Cl", "Cl", "Cl", "Cl", "Cl", "Cl", "Cl", "Cl", "Cl", "Cl"], "positions": [[5.172, 9.465, 2.0], [4.512, 2.11, 2.0], [-1.092, 5.788, 2.001], [5.913, 6.187, 2.468], [-0.351, 2.509, 2.469], [0.31, 9.863, 2.469], [7.944, 3.608, 2.684], [-3.265, 10.963, 2.684], [2.34, 7.286, 2.684], [-3.322, 7.982, 2.99], [2.283, 4.305, 2.99], [7.888, 0.628, 2.99], [3.989, 6.012, 4.177], [9.594, 2.335, 4.177], [-1.616, 9.69, 4.177], [4.785, 4.146, 4.191], [10.39, 0.469, 4.192], [-0.821, 7.824, 4.192], [3.752, 2.41, 4.281], [4.412, 9.765, 4.281], [-1.853, 6.087, 4.281], [4.139, 0.48, 4.472], [4.799, 7.835, 4.473], [-1.466, 4.158, 4.473], [6.784, 7.429, 4.666], [0.519, 3.752, 4.666], [6.124, 0.074, 4.667], [2.44, 9.406, 4.759], [1.78, 2.051, 4.759], [8.045, 5.728, 4.76], [1.112, 7.775, 4.874], [6.717, 4.098, 4.874], [0.452, 0.42, 4.874], [0.29, 5.77, 5.122], [6.556, 9.447, 5.122], [5.896, 2.092, 5.122], [-0.585, 2.196, 5.509], [5.68, 5.873, 5.509], [0.076, 9.551, 5.509], [2.778, 6.569, 5.671], [8.383, 2.891, 5.671], [-2.828, 10.246, 5.671], [3.759, 2.913, 6.388], [4.419, 10.268, 6.388], [-1.846, 6.59, 6.388], [7.28, 7.544, 6.746], [1.015, 3.867, 6.746], [6.62, 0.189, 6.746], [0.235, 0.289, 6.978], [0.895, 7.644, 6.978], [6.5, 3.966, 6.978], [5.435, 2.033, 7.279], [6.095, 9.388, 7.279], [-0.17, 5.71, 7.279], [-1.411, 4.086, 7.462], [4.194, 0.408, 7.462], [4.854, 7.763, 7.463], [0.386, 9.67, 7.616], [5.991, 5.993, 7.616], [-0.275, 2.315, 7.616], [2.926, 7.151, 7.663], [8.531, 3.473, 7.663], [-2.679, 10.828, 7.663], [4.065, 5.369, 7.818], [-1.54, 9.046, 7.818], [9.67, 1.691, 7.818], [2.829, 3.737, 7.979], [8.434, 0.059, 7.979], [-2.776, 7.414, 7.979], [1.752, 1.819, 8.292], [8.017, 5.497, 8.292], [2.412, 9.174, 8.292], [-3.972, 9.262, 8.51], [1.633, 5.585, 8.51], [7.238, 1.907, 8.51], [4.501, 2.855, 8.872], [5.162, 10.21, 8.872], [-1.104, 6.532, 8.873], [0.526, 10.232, 9.638], [6.131, 6.555, 9.638], [-0.135, 2.877, 9.638], [-2.377, 10.934, 9.743], [8.834, 3.579, 9.744], [3.228, 7.256, 9.743], [-3.237, 7.356, 10.138], [2.368, 3.678, 10.138], [7.974, 0.001, 10.138], [2.203, 9.029, 10.4], [7.808, 5.352, 10.4], [1.543, 1.674, 10.4], [6.471, 3.735, 10.518], [0.866, 7.412, 10.519], [0.206, 0.057, 10.519], [-3.482, 9.379, 10.56], [2.123, 5.701, 10.559], [7.728, 2.024, 10.56], [4.098, 5.297, 10.821], [9.703, 1.619, 10.821], [-1.507, 8.975, 10.821], [4.493, 3.368, 10.985], [5.153, 10.723, 10.985], [-1.113, 7.045, 10.985], [3.465, 1.625, 11.084], [4.125, 8.98, 11.084], [-2.141, 5.302, 11.085], [-0.704, 10.792, 11.123], [4.901, 7.115, 11.123], [-1.364, 3.437, 11.123], [6.64, 8.822, 12.243], [0.375, 5.144, 12.243], [5.98, 1.467, 12.243], [0.315, 2.178, 12.59], [0.975, 9.534, 12.59], [6.58, 5.856, 12.59], [-2.61, 10.618, 12.807], [2.995, 6.941, 12.807], [8.6, 3.263, 12.808], [3.791, 3.652, 13.28], [-1.811, 7.33, 13.281], [4.452, 11.007, 13.28]], "held_atoms": [0, 1, 2, 3, 4, 5, 6, 7, 8, 9, 10, 11, 12, 13, 14, 15, 16, 17, 18, 19, 20, 21, 22, 23, 24, 25, 26, 27, 28, 29, 30, 31, 32, 33, 34, 35, 36, 37, 38, 39, 40, 41], "kicked_atoms": [118], "direction_of_the_kick": [0, 0, 1], "moves_of_over_0.2_Å_by_the_end_of_the_trial_at_5.187_eV": {"O 98": [-0.05, -0.09, 0.36], "O 104": [-0.09, 0.09, 0.27], "Cl 118": [0.19, -0.09, 2.95]}}, "notes_on_the_results": {"doubts": ["At 4.917 eV much binding remained where the trajectory stopped, 1.17 eV (24% of the kick). That usually means that the fragment still shares charge with the slab, which r²SCAN exaggerates. Any further loss to the slab is neglected.", "At 5.187 eV much binding remained where the trajectory stopped, 1.19 eV (23% of the kick). That usually means that the fragment still shares charge with the slab, which r²SCAN exaggerates. Any further loss to the slab is neglected."]}, "run_times": ["r²SCAN relaxation in VASP (120 atoms): 1,128 s on 32 vCPUs (AMD EPYC).", "single point in VASP (r²SCAN), 8 runs (119 to 120 atoms): 141 to 1,200 s each on 32 vCPUs (AMD EPYC, Intel Xeon).", "single points of a free atom or molecule in VASP, in several spin states (r²SCAN) (1 atoms): 31 s on 16 vCPUs (AMD EPYC).", "a leg of a r²SCAN trajectory in VASP, 5 runs (120 atoms): 1,731 to 4,776 s each on 32 vCPUs (AMD EPYC).", "single points in VASP (r²SCAN, r²SCAN+rVV10, PBEsol, RPBE), 2 runs (119 to 120 atoms): 327 to 871 s each on 32 vCPUs (AMD EPYC, Intel Xeon).", "single points of a free atom or molecule in VASP, in several spin states (r²SCAN, r²SCAN+rVV10, PBEsol, RPBE) (1 atoms): 41 s on 16 vCPUs (AMD EPYC).", "r²SCAN single point in VASP, with Bader's charges by critic2 (120 atoms): 164 s on 32 vCPUs (AMD EPYC).", "single points in VASP (r²SCAN, HSE06), 2 runs (119 to 120 atoms): 1,185 to 3,653 s each on 32 vCPUs (AMD EPYC).", "single points of a free atom or molecule in VASP, in several spin states (r²SCAN, HSE06) (1 atoms): 42 s on 16 vCPUs (Intel Xeon)."]}